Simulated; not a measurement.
{"material": "amorphous SiO₂/largely crystalline HfO₂ with an oxide layer of 75% Ba and 25% Ta", "family": "dipole layers between amorphous silica and largely crystalline hafnia", "design": {"dopant": "Ta", "codopant": "Ba", "share": 75}, "added_cations_1e14_per_cm2": {"Ba": 5.44, "Ta": 1.81}, "method": "Learned potentials made this structure. NEP89 quenched the two films, and PET-MAD relaxed them, and then, with every mass set to 25 u, melted the middle of the stack at 5000 K, held it at 3200 K for 4.5 ps, cooled it to 1400 K in 9 ps and then to 100 K, and relaxed it. r²SCAN at 500 eV (PAW, Γ point, dipole correction) then relaxed it for up to 12 steps, towards 0.12 eV/Å. Atoms tagged 0 stayed where the potentials put them, and those tagged 2 moved as one body. The undoped stacks' and crystalline oxides' values were calculated beforehand in the DFT code, with the same PAW files. A threshold shift is the vacuum step of a blank, which is the same stack with a layer of HfO₂, less this stack's.", "check_against_measurements": "This method missed its check: for six elements, differences between mean shifts were 0.32 V off, where 0.25 was allowed and predicting no change gives 0.44. That supports a large change's direction, and not its size. The other quantities are unchecked. No measured shift was compared for Ba.", "limits": "There is no silicon channel, gate metal or fixed charge, and the layer was put at the interface by hand. The potentials have no explicit long-range electrostatics. PET-MAD's energies favour large dipoles more than r²SCAN's do, so it probably exaggerates differences between layers. The slab's free faces can set its gap. The melt's height is fixed by an assumed volume for each oxide, which the added thickness mostly repeats.", "note": "This is one small glass. Its step scatters from glass to glass by 0.6 to 1.2 V, depending on the layer, so only the mean of many is a prediction. A state's shares are as the DFT code divides it among the atoms, and another division would give other shares.", "zero_of_the_shifts": "The blank only adds HfO₂ to HfO₂, which should shift nothing, yet its vacuum step lies 0.26 ± 0.05 V from that of the stack with no layer, for an unknown cause. So the zero of these shifts is unsure by about that much, and those from the blank were mostly more negative than the measured ones.", "threshold_shift_of_all_cells_V": {"mean": -1.09, "standard_error": 0.079, "cells": 127, "mean_from_the_stack_with_no_layer": -0.825}, "r2SCAN": {"vacuum_step_hafnia_less_silica_eV": 0.748, "slab_gap_eV": 3.118, "highest_filled_state_shares": {"O": 0.94, "Si": 0.04, "Hf": 0.0, "Ba": 0.01, "Ta": 0.01}, "lowest_empty_state_shares": {"O": 0.68, "Si": 0.28, "Hf": 0.0, "Ba": 0.04, "Ta": 0.0}, "threshold_shift_V": -2.374, "largest_force_left_eV_per_angstrom": 0.07, "dopants": {"Ba": {"effective_coordination_number": 6.3, "oxygen_bond_angstrom": 2.759, "share_of_its_oxygens_on_Si": 0.57, "share_of_its_oxygens_on_Hf": 0.36}, "Ta": {"effective_coordination_number": 4.63, "oxygen_bond_angstrom": 1.912, "share_of_its_oxygens_on_Si": 0.2, "share_of_its_oxygens_on_Hf": 0.6}}, "Si_O_Si_bridges": 43, "oxygens_on_one_Si": 10, "O_O_bonds": 0}, "structure_from_the_learned_potentials": {"cell_angstrom": [10.5, 10.5, 30.0], "elements": "O O O Si O Si Si Si O O O O O O Si O Si Si O O O O O O Si O Si O O Si Si Si O Si O O O Si Si O O O O O O O O Si O O O Si O Si O O O O O O Si O Si O Si O Si O Si O Si O O O O O O O Hf O O O O O O Hf Hf Hf O Hf O Hf O O Hf O O O O O O O O O O Hf O O Hf O O O O Hf O Hf Hf O O O O Hf O Hf O O Hf O O O Hf Hf O O Hf Hf Hf Hf O Hf Hf O O Hf Ba Ta Ba Ba O O O O O O Ba Ta Ba O O Ba O O O", "tags": "1010001111111110011110001100010101011111001110111010111000000010011100001121121121221222111112221212112112221122111122222121122111112122222122211111111111111111111", "positions_angstrom": [[4.47, 8.47, 11.131], [4.009, 0.845, 5.859], [2.058, 3.144, 11.896], [4.506, 9.771, 5.974], [3.148, 3.468, 6.326], [2.521, 4.906, 6.923], [2.857, 6.011, 9.658], [9.191, 2.96, 9.402], [6.488, 7.444, 14.153], [9.954, 5.385, 14.85], [8.634, 2.504, 19.095], [10.06, 9.986, 12.106], [2.634, 7.648, 9.574], [8.933, 3.159, 13.635], [7.756, 2.379, 14.573], [4.399, 2.02, 8.219], [7.486, 9.611, 6.165], [4.58, 0.902, 9.56], [3.839, 1.704, 13.287], [3.283, 10.398, 9.692], [8.486, 7.985, 12.477], [7.993, 0.663, 6.024], [10.472, 0.589, 6.408], [8.596, 8.468, 5.751], [7.305, 6.936, 12.916], [6.495, 6.752, 11.445], [9.773, 7.464, 6.307], [3.448, 8.718, 5.263], [9.188, 4.302, 8.436], [2.326, 2.245, 13.24], [3.411, 1.947, 6.921], [9.378, 4.728, 13.509], [0.634, 7.739, 5.417], [0.909, 4.026, 11.193], [2.069, 1.305, 7.58], [1.315, 0.968, 13.245], [2.08, 9.411, 11.695], [9.451, 8.66, 11.428], [3.027, 8.999, 10.513], [7.988, 2.908, 10.421], [2.666, 6.396, 6.215], [0.243, 10.16, 8.804], [8.647, 9.136, 10.021], [1.649, 5.214, 10.317], [10.417, 4.762, 12.231], [9.349, 5.873, 6.234], [5.81, 10.242, 9.576], [1.034, 9.897, 12.892], [0.079, 7.906, 10.489], [8.902, 1.745, 8.302], [5.069, 1.894, 10.676], [9.834, 4.478, 6.948], [4.253, 5.889, 10.524], [4.94, 1.806, 14.512], [0.134, 3.026, 10.15], [1.863, 9.152, 7.103], [10.144, 7.732, 7.884], [6.03, 9.548, 5.392], [9.42, 3.087, 6.142], [0.948, 4.583, 7.096], [9.185, 1.55, 6.702], [3.348, 5.159, 8.28], [5.257, 7.181, 10.56], [7.209, 9.273, 7.728], [2.166, 7.961, 5.988], [8.28, 0.862, 14.531], [10.031, 8.732, 9.159], [7.693, 3.142, 15.946], [1.078, 0.036, 7.464], [4.611, 9.432, 7.571], [5.838, 8.989, 8.526], [5.655, 7.423, 8.914], [0.711, 9.658, 19.078], [5.82, 4.204, 21.076], [1.697, 4.291, 24.685], [3.092, 0.714, 20.93], [0.522, 4.224, 21.064], [4.136, 0.782, 24.735], [9.868, 0.878, 19.355], [5.842, 0.827, 21.113], [1.732, 2.545, 22.728], [3.385, 2.388, 19.089], [1.696, 0.791, 24.681], [6.948, 7.786, 24.686], [8.339, 0.558, 20.626], [5.573, 4.286, 23.212], [0.325, 4.288, 23.21], [8.241, 6.034, 24.31], [0.584, 0.856, 21.064], [7.221, 2.542, 20.564], [6.317, 2.377, 13.727], [7.047, 6.121, 20.637], [8.284, 4.517, 20.539], [4.138, 4.284, 24.736], [5.573, 0.784, 23.213], [9.386, 0.787, 24.737], [2.006, 3.145, 14.534], [1.734, 9.536, 22.727], [3.048, 7.492, 20.082], [9.389, 4.286, 24.735], [1.313, 10.394, 16.252], [5.714, 6.001, 19.142], [9.704, 2.539, 22.92], [5.119, 7.842, 17.088], [5.873, 2.49, 19.096], [8.24, 9.534, 24.311], [9.71, 9.539, 22.922], [4.456, 2.534, 22.922], [7.221, 9.379, 20.663], [9.026, 5.105, 17.63], [6.983, 6.037, 22.726], [9.708, 6.037, 22.916], [9.379, 0.061, 17.592], [1.949, 2.518, 20.574], [6.071, 9.665, 19.045], [4.562, 0.792, 19.536], [8.238, 2.536, 24.312], [4.458, 9.533, 22.919], [6.984, 9.531, 22.728], [6.948, 4.288, 24.682], [1.698, 7.785, 24.679], [2.041, 9.38, 20.543], [1.734, 6.033, 22.723], [4.578, 4.122, 19.289], [0.621, 2.526, 18.993], [4.458, 6.034, 22.919], [0.322, 0.79, 23.212], [0.724, 7.828, 21.155], [9.483, 7.952, 16.558], [3.006, 4.465, 20.485], [1.665, 6.094, 20.56], [9.811, 4.222, 19.247], [9.39, 7.784, 24.732], [5.743, 7.856, 21.08], [0.325, 7.785, 23.207], [5.576, 7.784, 23.212], [2.989, 6.033, 24.308], [2.988, 2.536, 24.311], [4.138, 7.783, 24.736], [4.781, 7.991, 18.942], [2.989, 9.533, 24.31], [6.982, 2.535, 22.729], [6.945, 0.785, 24.682], [0.009, 6.11, 16.713], [7.224, 9.54, 16.107], [0.378, 9.169, 17.189], [10.474, 2.144, 15.946], [7.344, 0.811, 11.83], [4.096, 4.69, 17.459], [7.984, 5.482, 13.102], [8.183, 7.713, 20.226], [0.575, 5.842, 18.94], [3.502, 5.809, 14.931], [1.485, 7.619, 17.013], [3.404, 8.553, 15.213], [3.066, 4.345, 15.846], [6.507, 5.417, 16.206], [1.118, 8.833, 14.019], [3.502, 9.657, 18.977], [5.897, 3.959, 9.611], [1.361, 4.55, 16.656], [4.502, 3.037, 15.474], [5.161, 0.377, 15.173]]}, "structure_after_r2SCAN": {"cell_angstrom": [10.5, 10.5, 30.0], "elements": "O O O Si O Si Si Si O O O O O O Si O Si Si O O O O O O Si O Si O O Si Si Si O Si O O O Si Si O O O O O O O O Si O O O Si O Si O O O O O O Si O Si O Si O Si O Si O Si O O O O O O O Hf O O O O O O Hf Hf Hf O Hf O Hf O O Hf O O O O O O O O O O Hf O O Hf O O O O Hf O Hf Hf O O O O Hf O Hf O O Hf O O O Hf Hf O O Hf Hf Hf Hf O Hf Hf O O Hf Ba Ta Ba Ba O O O O O O Ba Ta Ba O O Ba O O O", "tags": "1010001111111110011110001100010101011111001110111010111000000010011100001121121121221222111112221212112112221122111122222121122111112122222122211111111111111111111", "positions_angstrom": [[4.462, 8.473, 11.106], [4.009, 0.845, 5.859], [2.105, 3.005, 11.791], [4.506, 9.771, 5.974], [3.148, 3.468, 6.326], [2.521, 4.906, 6.923], [2.84, 5.997, 9.656], [9.214, 2.952, 9.39], [6.561, 7.225, 14.128], [9.837, 5.213, 14.772], [8.643, 2.3, 19.013], [10.01, 9.856, 12.1], [2.626, 7.633, 9.531], [8.879, 2.954, 13.562], [7.719, 2.168, 14.525], [4.399, 2.02, 8.219], [7.486, 9.611, 6.165], [4.585, 0.896, 9.55], [3.796, 1.489, 13.188], [3.295, 10.383, 9.646], [8.57, 7.724, 12.436], [7.993, 0.663, 6.024], [10.472, 0.589, 6.408], [8.596, 8.468, 5.751], [7.334, 6.737, 12.862], [6.48, 6.702, 11.406], [9.773, 7.464, 6.307], [3.448, 8.718, 5.263], [9.188, 4.302, 8.436], [2.311, 2.1, 13.148], [3.411, 1.947, 6.921], [9.327, 4.521, 13.428], [0.634, 7.739, 5.417], [0.948, 3.919, 11.144], [2.069, 1.305, 7.58], [1.235, 0.877, 13.176], [2.034, 9.408, 11.6], [9.467, 8.507, 11.418], [3.023, 8.99, 10.466], [8.052, 2.882, 10.45], [2.666, 6.396, 6.215], [0.243, 10.16, 8.804], [8.652, 9.037, 10.024], [1.658, 5.162, 10.316], [10.426, 4.565, 12.2], [9.349, 5.873, 6.234], [5.823, 10.246, 9.56], [1.008, 9.797, 12.842], [0.119, 7.841, 10.45], [8.902, 1.745, 8.302], [5.065, 1.845, 10.702], [9.834, 4.478, 6.948], [4.214, 5.904, 10.546], [4.9, 1.56, 14.418], [0.193, 2.962, 10.049], [1.863, 9.152, 7.103], [10.144, 7.732, 7.884], [6.03, 9.548, 5.392], [9.42, 3.087, 6.142], [0.948, 4.583, 7.096], [9.185, 1.55, 6.702], [3.348, 5.159, 8.28], [5.239, 7.176, 10.548], [7.209, 9.273, 7.728], [2.166, 7.961, 5.988], [8.244, 0.654, 14.436], [10.052, 8.716, 9.166], [7.666, 2.913, 15.9], [1.078, 0.036, 7.464], [4.611, 9.432, 7.571], [5.838, 8.989, 8.526], [5.655, 7.423, 8.914], [0.719, 9.461, 18.954], [5.826, 3.996, 20.958], [1.716, 4.085, 24.571], [3.105, 0.516, 20.824], [0.532, 4.017, 20.941], [4.155, 0.576, 24.621], [9.878, 0.675, 19.254], [5.859, 0.617, 20.995], [1.751, 2.339, 22.615], [3.386, 2.189, 18.979], [1.715, 0.585, 24.568], [6.968, 7.58, 24.572], [8.356, 0.335, 20.507], [5.593, 4.08, 23.098], [0.345, 4.082, 23.096], [8.261, 5.828, 24.196], [0.605, 0.643, 20.938], [7.216, 2.334, 20.457], [6.278, 2.179, 13.67], [7.059, 5.919, 20.529], [8.292, 4.322, 20.437], [4.158, 4.078, 24.622], [5.592, 0.578, 23.099], [9.406, 0.581, 24.624], [1.991, 3.018, 14.417], [1.753, 9.33, 22.614], [3.055, 7.267, 19.954], [9.409, 4.08, 24.621], [1.33, 10.218, 16.132], [5.735, 5.784, 19.024], [9.724, 2.333, 22.806], [5.136, 7.627, 16.997], [5.881, 2.282, 18.981], [8.259, 9.328, 24.197], [9.729, 9.333, 22.808], [4.476, 2.328, 22.808], [7.223, 9.178, 20.553], [9.023, 4.907, 17.547], [7.003, 5.831, 22.612], [9.727, 5.831, 22.802], [9.395, -0.112, 17.465], [1.958, 2.319, 20.459], [6.08, 9.463, 18.922], [4.558, 0.586, 19.434], [8.258, 2.33, 24.199], [4.478, 9.327, 22.806], [7.004, 9.325, 22.615], [6.968, 4.082, 24.568], [1.717, 7.579, 24.565], [2.039, 9.177, 20.434], [1.754, 5.827, 22.609], [4.588, 3.914, 19.19], [0.63, 2.321, 18.866], [4.478, 5.828, 22.806], [0.342, 0.584, 23.098], [0.741, 7.626, 21.031], [9.468, 7.761, 16.496], [3.016, 4.26, 20.374], [1.674, 5.89, 20.449], [9.814, 4.012, 19.162], [9.409, 7.578, 24.618], [5.749, 7.648, 20.952], [0.345, 7.579, 23.093], [5.596, 7.578, 23.099], [3.009, 5.827, 24.194], [3.008, 2.33, 24.197], [4.158, 7.577, 24.622], [4.788, 7.785, 18.855], [3.009, 9.327, 24.196], [7.001, 2.329, 22.616], [6.965, 0.579, 24.568], [-0.0, 5.931, 16.654], [7.214, 9.343, 16.083], [0.382, 9.003, 17.071], [10.486, 1.983, 15.894], [7.462, 0.71, 11.794], [4.11, 4.499, 17.355], [7.944, 5.241, 12.903], [8.185, 7.513, 20.113], [0.594, 5.63, 18.81], [3.585, 5.59, 14.794], [1.48, 7.445, 16.89], [3.412, 8.324, 15.144], [3.095, 4.162, 15.741], [6.567, 5.27, 16.229], [1.127, 8.667, 13.897], [3.505, 9.443, 18.882], [5.91, 3.95, 9.912], [1.375, 4.403, 16.506], [4.43, 2.733, 15.429], [5.14, 0.11, 15.017]]}, "run_times": ["melt and quench of 2 cells with the learned potential PET-MAD, 64 runs (163 atoms): 2,052 to 5,131 s each on 4 vCPUs (AMD EPYC, Intel Xeon).", "r²SCAN relaxation, 128 runs (163 atoms): 124 to 1,197 s each on 16 vCPUs (AMD EPYC, Intel Xeon).", "HSE06 single point, 4 runs (163 atoms): 412 to 1,347 s each on 16 vCPUs (AMD EPYC, Intel Xeon)."]}